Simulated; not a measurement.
{"formula": "BaRuTeO6", "space_group": "P312", "property": "phonon spectrum", "method": {"name": "harmonic phonons by finite displacements in r²SCAN", "program": "The DFT code for the forces and phonopy 4.13 for the interpolation, with our own scripts for the force constants and sums", "known_error": "In our tests of r²SCAN on magnetic insulators, mostly with a U, the highest optical frequency at Γ, without any longitudinal shift, was typically 1% from the measured one and at worst 35% (17 crystals), and the entropy, which lacks the spins' part, up to 22% too low (4)."}, "notes": ["The force constants are from frozen waves at 4 distinct wavevectors, on a superlattice that is at least 10 Å across.", "The LO–TO splitting is from Born charges and ε∞ found by perturbation theory with PBEsol+U, on the crystal as relaxed in PBEsol+U, with a U of 3.5 eV on Ru, so the longitudinal modes and the highest frequency are less sure than the rest.", "The optical frequencies at Γ are without the shift of the longitudinal modes.", "The sums over the modes are given whether or not the crystal survives to each temperature, and leave out anharmonicity, thermal expansion and the spins' part.", "An instability between the calculated wavevectors could be missed, as could a weak one to a uniform strain.", "The Debye temperature is that of a Debye spectrum with the same mean frequency, and can lie far from the usual one, which rests on the sound waves.", "The dispersion's lines are in the reciprocal axes of the conventional cell, and run from Γ up to the wave that doubles the primitive cell. A point with * is interpolated, which is least sure for the lowest branches, and can make a real mode imaginary. At ζ = 0 the longitudinal modes have their shift for that direction.", "The values leave out spin–orbit coupling.", "The remaining notes are on the crystal's structure and ground state.", "The magnetic orders were compared without spin–orbit coupling, which is strong on Ru, and can change which is lowest.", "r²SCAN can choose the wrong magnetic order, or give one to a crystal that really has none."], "caution": "The crystal's structure or ground state is in some doubt; see the notes after the results.", "structure": {"cell": {"a": 5.273, "c": 5.759}, "sites": [["Ba", "1a", 0, 0, 0], ["Ru", "1d", "1/3", "2/3", 0.5], ["Te", "1f", "2/3", "1/3", 0.5], ["O", "6l", 0.3905, 0.0066, 0.6917]], "relaxed_in": "r²SCAN", "starting_structure": "a calculated one, made by putting other elements into a structure from the Materials Project or the Crystallography Open Database and relaxing it with the learned potential PET-OMat"}, "values": {"has_imaginary_modes": false, "highest_frequency_cm-1": 697, "optical_frequencies_at_gamma_cm-1": [90, 90, 114, 186, 207, 207, 237, 275, 296, 296, 332, 332, 408, 408, 512, 512, 545, 548, 548, 586, 623, 662, 662, 670], "highest_longitudinal_frequency_at_gamma_cm-1": 691, "frequencies_at_zone_boundary_cm-1": {"L": [44, 70, 77, 100, 109, 126, 188, 200, 216, 222, 246, 249, 283, 348, 351, 422, 432, 491, 535, 541, 581, 583, 598, 609, 633, 661, 671], "M": [54, 62, 84, 99, 110, 118, 189, 204, 213, 228, 243, 251, 283, 348, 348, 422, 439, 489, 532, 549, 564, 598, 598, 601, 640, 658, 675], "A": [55, 55, 74, 74, 90, 146, 188, 198, 198, 247, 264, 300, 300, 333, 333, 412, 412, 512, 512, 547, 558, 558, 585, 655, 655, 669, 697]}, "dispersion_cm-1": {"(ζ, 0, 0)": {"ζ = 0": [0, 0, 0, 90, 103, 114, 186, 207, 207, 237, 275, 296, 301, 332, 334, 408, 484, 512, 528, 545, 548, 586, 604, 623, 662, 669, 670], "ζ = 1/4*": [35, 55, 84, 85, 111, 127, 161, 201, 208, 238, 255, 288, 296, 338, 339, 415, 460, 495, 538, 543, 556, 592, 604, 612, 652, 660, 675], "ζ = 1/2": [54, 62, 84, 99, 110, 118, 189, 204, 213, 228, 243, 251, 283, 348, 348, 422, 439, 489, 532, 549, 564, 598, 598, 601, 640, 658, 675]}, "(ζ, ζ, 0)": {"ζ = 0": [0, 0, 0, 90, 103, 114, 186, 207, 207, 237, 275, 296, 301, 332, 334, 408, 484, 512, 528, 545, 548, 586, 604, 623, 662, 669, 670], "ζ = 1/3*": [68, 72, 96, 104, 112, 119, 167, 191, 207, 231, 241, 283, 288, 323, 355, 409, 465, 476, 503, 555, 586, 593, 593, 603, 634, 665, 669], "ζ = 1/2": [54, 62, 84, 99, 110, 118, 189, 204, 213, 228, 243, 251, 283, 348, 348, 422, 439, 489, 532, 549, 564, 598, 598, 601, 640, 658, 675]}, "(0, 0, ζ)": {"ζ = 0": [0, 0, 0, 90, 90, 149, 186, 207, 207, 249, 275, 296, 296, 332, 332, 408, 408, 512, 512, 545, 548, 548, 586, 662, 662, 670, 691], "ζ = 1/4*": [34, 34, 60, 84, 85, 149, 187, 202, 203, 247, 270, 298, 299, 331, 334, 410, 410, 512, 512, 546, 552, 554, 586, 659, 659, 669, 694], "ζ = 1/2": [55, 55, 74, 74, 90, 146, 188, 198, 198, 247, 264, 300, 300, 333, 333, 412, 412, 512, 512, 547, 558, 558, 585, 655, 655, 669, 697]}}, "density_of_states": {"bin_width_cm-1": 40, "percent_of_modes": [1, 9, 9, 4, 6, 7, 7, 5, 7, 0, 5, 3, 5, 7, 10, 5, 10, 0]}, "mean_frequency_cm-1": 356, "mean_frequency_by_element_cm-1": {"Ba": 90, "Ru": 255, "Te": 238, "O": 437}, "debye_temperature_of_the_mean_frequency_K": 683, "widest_gap_cm-1": 49, "branch_groups": [{"branches": 13, "range_cm-1": [0, 308], "kinetic_energy_percent": {"O": 43, "Ba": 23, "Te": 17, "Ru": 16}}, {"branches": 2, "range_cm-1": [322, 359], "kinetic_energy_percent": {"O": 61, "Ru": 20, "Te": 18}}, {"branches": 12, "range_cm-1": [408, 697], "kinetic_energy_percent": {"O": 93}}], "zero_point_energy_meV_per_atom": 66.2, "vibrational_free_energy_meV_per_atom": {"50 K": 66, "100 K": 64, "200 K": 53, "298 K": 35, "600 K": -55, "1000 K": -231}, "vibrational_entropy_J_per_K_mol_atoms": {"50 K": 2.1, "100 K": 6.2, "200 K": 14.1, "298 K": 20.9, "600 K": 35.8, "1000 K": 47.9}, "isochoric_heat_capacity_J_per_K_mol_atoms": {"50 K": 3.8, "100 K": 8.3, "200 K": 15.0, "298 K": 18.9, "600 K": 23.1, "1000 K": 24.2}, "isochoric_specific_heat_at_298_K_J_per_g_K": 0.369, "mean_on_site_force_constant_N_per_m": {"Ba": 79, "Ru": 529, "Te": 638, "O": 211}, "rms_displacement_along_one_axis_at_298_K_Å": {"Ba": 0.096, "Ru": 0.071, "Te": 0.071, "O": 0.096}, "rms_displacement_along_one_axis_at_0_K_Å": {"Ba": 0.039, "Ru": 0.032, "Te": 0.031, "O": 0.058}, "rms_displacement_by_axis_at_298_K_Å": {"Ba": {"c": 0.079, "perpendicular to c": 0.104}, "Ru": {"c": 0.08, "perpendicular to c": 0.066}, "Te": {"c": 0.081, "perpendicular to c": 0.065}, "O": {"c": 0.099, "perpendicular to c": 0.094}}}, "ground_state": {"method": "r²SCAN", "program": "dft", "energy_above_hull_meV_per_atom": 0, "magnetic_order": "antiferromagnetic", "kind_of_order_is_decided_in_this_method": false}, "notes_on_the_results": {"notes": ["The zone's boundary is listed only where a wave doubles the cell. The softest mode there has 44% of its kinetic energy on Ba, 21% on O, 20% on Te and 16% on Ru, and moves the atoms mostly perpendicular to c.", "The forces are those of its calculated antiferromagnetic order at 0 K.", "The remaining notes are on the crystal's structure and ground state.", "The magnetic order is undecided, since the lowest states are too close to rank with confidence.", "The gap depends on the order: in r²SCAN and on the same k-points, another state, with a net moment of 2.0 μB per formula unit, has a gap that is 0.09 eV narrower.", "Without a U, the gap in r²SCAN of a compound with moments on an open d shell can be several times too narrow."]}, "run_times": {"this_property": ["r²SCAN single point, 47 runs (spin-polarised): from 18 s (18 atoms, 256 k-points) to 1.9 min (36 atoms, 128 k-points) on 16 vCPUs (AMD EPYC), summing to 49 min.", "PBEsol+U single point, 5 runs (18 atoms, spin-polarised): from 9 s (32 k-points, light settings) to 29 s (196 k-points) on 4 vCPUs, summing to 77 s.", "PBEsol+U search for the lowest filling of the orbitals, 2 runs (18 atoms, 12 k-points, spin-polarised, light settings): 7 to 32 s each on 4 vCPUs.", "PBEsol+U relaxation (18 atoms, 48 k-points, spin-polarised, 5 steps): 8 s on 16 vCPUs (AMD EPYC).", "PBEsol+U single point with band energies, 3 runs (18 atoms, 196 k-points, spin-polarised): from 13 s (bands at 26 k-points) to 19 s (bands at 42 k-points) on 16 vCPUs (AMD EPYC), summing to 48 s.", "PBEsol+U DFPT permittivity and Born charges with their ground state (18 atoms, 75 k-points, further k-points of its own for the field's response, spin-polarised): 33 s on 16 vCPUs (AMD EPYC).", "phonopy, phonon spectrum and thermal properties from given force constants (9 atoms): 3 s on 4 vCPUs (AMD EPYC).", "phonopy, phonon density of states from given force constants (9 atoms): 3 s on 4 vCPUs (AMD EPYC).", "phonopy, phonon dispersion from given force constants (9 atoms): 2 s on 4 vCPUs (AMD EPYC).", "Together these used 14 vCPU-hours."]}}